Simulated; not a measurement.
{"formula": "Cu(HSeO3)2·2H2O", "space_group": "P2_1/c", "property": "Bader charges", "method": {"name": "r²SCAN+U+rVV10 (U = 3 eV on Cu), with Bader's analysis of the density", "program": "our DFT code", "known_error": "In our tests on over 100 crystals, our DFT code's and VASP's mean charges of an element differed by 0.01 e in the median, and by about 0.3 e at most, in perchlorates, where our DFT code's match a calculation with all the electrons."}, "notes": ["Sites are numbered by element in the order of the structure's list, and are given only where an element's atoms differ by 0.05 e or more.", "A Bader charge is not an oxidation state: in a salt it's usually smaller, and in an alloy it also counts how the atoms share the space.", "Our own script averages the atoms' charges, and gives any maximum of the density on a bond between two like atoms of a non-metal or metalloid to those atoms.", "The remaining notes are on the crystal's structure and ground state.", "In our tests on ten oxides and oxychlorides of divalent Cu, the gap in r²SCAN with a U missed measured ones by 0.4 eV on average, and was from 1.0 too narrow to 0.4 too wide.", "r²SCAN+U+rVV10 can choose the wrong magnetic order, or give one to a crystal that really has none."], "structure": {"cell": {"a": 6.177, "b": 6.081, "c": 9.073, "beta": 91.03}, "sites": [["Cu", "2a", 0, 0, 0], ["H", "4e", 0.2266, 0.0428, 0.4652], ["H", "4e", 0.3512, 0.2016, 0.5724], ["H", "4e", 0.4107, 0.2289, 0.8377], ["Se", "4e", 0.2395, 0.7275, 0.242], ["O", "4e", 0.1051, 0.5383, 0.7004], ["O", "4e", 0.2098, 0.7231, 0.4269], ["O", "4e", 0.2728, 0.1952, 0.4777], ["O", "4e", 0.5092, 0.6668, 0.7488]], "relaxed_in": "r²SCAN+U+rVV10 (U = 3 eV on Cu)", "starting_structure": "a calculated one from the Materials Project"}, "values": {"mean_charges_e": {"Cu": 1.29, "H": 0.64, "Se": 2.1, "O": -1.16}, "charges_of_unlike_sites_e": {"O1": -1.12, "O2": -1.13, "O3": -1.24, "O4": -1.17}, "mean_basin_volumes_Å3": {"Cu": 9.7, "H": 1.7, "Se": 13.8, "O": 15.3}}, "ground_state": {"method": "r²SCAN+U+rVV10", "program": "our DFT code", "energy_above_hull_meV_per_atom": 0, "magnetic_order": "antiferromagnetic"}, "run_times": {"this_property": ["Our DFT code, r²SCAN+U+rVV10 single point with Bader charges (34 atoms, 120 k-points, spin-polarised): 1.8 min on 16 vCPUs (AMD EPYC)."]}}